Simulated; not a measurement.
{"formula": "La2Pd3PtAl4", "space_group": "P-4m2", "property": "electric field gradients and quadrupole couplings", "method": {"name": "r²SCAN", "program": "our DFT code", "known_error": "These runs use's own PAW data, which differ from the ground state's."}, "notes": ["The gradients are for atoms at rest. Vzz is the tensor's principal value of largest size. A coupling is the size of eQVzz/h, for the isotope's tabulated quadrupole moment Q (Stone, IAEA, INDC(NDS)-0833, 2021). A site's number counts its element's sites in the structure's order.", "Spin–orbit coupling is left out, which can move the gradients at and beside Pt. In our tests it moved some heavy elements' by next to nothing, and Bi's in Bi₂Se₃ by over half.", "We haven't compared a gradient at Pt with measurement, so the known error doesn't cover it."], "caution": "Some of these results are doubtful; see the notes after them.", "structure": {"cell": {"a": 4.396, "c": 10.178}, "sites": [["La", "2g", 0, 0.5, 0.2477], ["Pd", "1a", 0, 0, 0], ["Pd", "2g", 0, 0.5, 0.6297], ["Pt", "1b", 0.5, 0.5, 0], ["Al", "1c", 0.5, 0.5, 0.5], ["Al", "1d", 0, 0, 0.5], ["Al", "2g", 0, 0.5, 0.8782]], "relaxed_in": "r²SCAN", "starting_structure": "a calculated one from the Alexandria database"}, "values": {"sites": {"La": {"Vzz_1e21_V_per_m2": 4.1, "asymmetry": 0.68, "isotope": "139La", "quadrupole_coupling_size_MHz": 20.4, "highest_NQR_line_MHz": 4.17}, "Pd1": {"Vzz_1e21_V_per_m2": 7.75, "asymmetry": 0.0, "isotope": "105Pd", "quadrupole_coupling_size_MHz": 124, "highest_NQR_line_MHz": 37.1}, "Pd2": {"Vzz_1e21_V_per_m2": -0.39, "asymmetry": 0.92, "isotope": "105Pd", "quadrupole_coupling_size_MHz": 6.26, "highest_NQR_line_MHz": 1.68}, "Pt": {"Vzz_1e21_V_per_m2": 7.19, "asymmetry": 0.0, "Vzz_axis": "along c"}, "Al1": {"Vzz_1e21_V_per_m2": -0.2, "asymmetry": 0.0, "isotope": "27Al", "quadrupole_coupling_size_MHz": 0.717, "highest_NQR_line_MHz": 0.215}, "Al2": {"Vzz_1e21_V_per_m2": -0.19, "asymmetry": 0.0, "isotope": "27Al", "quadrupole_coupling_size_MHz": 0.664, "highest_NQR_line_MHz": 0.199}, "Al3": {"Vzz_1e21_V_per_m2": 0.97, "asymmetry": 0.38, "isotope": "27Al", "quadrupole_coupling_size_MHz": 3.42, "highest_NQR_line_MHz": 1.0}}}, "ground_state": {"method": "r²SCAN", "program": "our DFT code", "energy_above_hull_meV_per_atom": 25, "magnetic_order": "none"}, "notes_on_the_results": {"notes": ["At Pt, a coarser mesh of k-points changes the gradient by 8%.", "By Löwdin's projections in our DFT code, Pt's d orbitals hold 9.04 electrons, and dxy + dx²−y² − (dxz + dyz)/2 − dz² is −0.06, with z along the axis of Vzz. These counts move charge from anions to cations, so they compare only between sites with like neighbours, and to about 0.03 electron. A positive imbalance makes Vzz more positive, but uneven p orbitals, which aren't counted, often outweigh it.", "The gradient at Pd1, Pd2 and Pt is what is left of large parts that cancel. In our repeats of gradients over 0.3 × 10²¹ V/m² that passed our other checks, our DFT code's and VASP's sizes differed by over a quarter at 3 of 36 sites of Pd.", "At La, Pd1, Pd2, Al1, Al2 and Al3, a coarser mesh of k-points may change the gradient by up to a quarter, or by 0.04 × 10²¹ V/m² where it is small.", "Where the asymmetry is near 1, Vzz's sign and axis say little."]}, "run_times": {"this_property": ["Our DFT code, r²SCAN single point with electric field gradients (10 atoms, 2,028 k-points): 85 s on 4 vCPUs (Intel Xeon).", "Our DFT code, r²SCAN single point with electric field gradients on a coarser k-mesh as a check (10 atoms, 968 k-points): 51 s on 4 vCPUs (Intel Xeon).", "Our DFT code, r²SCAN single point (10 atoms, 432 k-points): 32 s on 4 vCPUs (AMD EPYC).", "Together these used 11 vCPU-minutes."]}}